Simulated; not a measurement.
{"material": "amorphous AlNbO₄ on 4H-SiC", "family": "amorphous insulators on GaN and silicon carbide", "design": {"channel": "4H-SiC", "host": "Nb", "guest": "Al", "share": 0.5, "nitrogen": 0}, "what": "one cell of amorphous AlNbO₄", "formula": "Al18Nb18O72", "method": "Quenched from the melt with the learned potential PET-MAD, which also gave the vibrations, and relaxed with its cell in r²SCAN (our DFT code). The gap with vibrations is from one snapshot, so its difference from the gap at rest is noisy. A gap is at Γ. It passes over one filled level for every 20 anions, and up to as many empty ones that are spread over fewer than ten atoms. The number of empty levels that are passed over is 0 in r²SCAN, 0 in HSE06, and in dielectric-dependent PBE0 0 at rest and 1 in the snapshot. So those four gaps may not all end on the same level. With no empty level passed over in each, and the same filled ones, the gaps would be 3.78, 4.88, 6.04 and 5.78 eV. Our DFT code is version 0.2.0, and VASP is version 6.6.1, in our patched build r10. PET-MAD gives forces in two ways, as the gradient of its energy and by a quicker direct prediction, which needn't agree with it. This cell was quenched with the gradient, and the glasses in the method's own check against measurements with the direct forces. The optical permittivity is from r²SCAN in VASP.", "check_against_measurements": {"summary": "Barriers for holes were compared with 18 photoemission values from three groups, mostly of simple oxides on GaN. A change of insulator within one group's values was 0.63 eV off, against 1.03 eV for predicting no change, but among the metal oxides alone it was hardly better than predicting no change. Barriers for electrons failed the same check (1.6 eV off, no better than no change), and oxynitrides, the interface's own dipole and the other properties are unchecked.", "properties": {"barrier for holes": {"bar": "missed, with an error in a change of 0.63 eV, where 0.5 was allowed and predicting no change gives 1.03", "least_change_taken_as_resolved": "0.65 eV"}}, "failed": {"barrier for electrons": "an error in a change of 1.63 eV, against a bar of 0.50 and 1.60 for predicting no change"}}, "known_limit": "Against 12 measured cases on GaN and SiC, ten of this method's conduction edges were within about 0.8 eV, as often high as low. MgO's was about 3 eV too low, and that of an oxide of Al and Ti 1.5 eV too high. So a change in the barrier for electrons between insulators was no better than predicting none.", "caveats": ["By our own rule, a cell is partly crystallised if its cations' strongest Bragg peak is over half a perfect crystal's. Glassy ones have 0.15 to 0.4 of it, and some lie between.", "The hybrid's gaps of these glasses can miss those of real films by about 2 eV either way. Silica's is 9.9 eV against a measured 8.9 (Afanas'ev and Stesmans, 2000), and MgO's barriers on GaN are 2.3 eV for holes and 0.1 for electrons, against a measured 1.2 and 2.8 (Supardan and colleagues, 2019)."], "quench_ps": 13.8, "partly_crystallised": false, "density_g_cm3": 3.681, "optical_permittivity_zz": 3.434, "gap_ev": {"r2scan": 3.776, "hse06": 4.882, "dielectric_dependent_pbe0": 6.043, "dielectric_dependent_pbe0_with_vibrations": 5.821}, "cations": {"Al": {"anions_around": 4.389, "median_bond_angstrom": 1.778}, "Nb": {"anions_around": 5.5, "median_bond_angstrom": 1.939}}, "largest_force_left_ev_angstrom": 0.048, "structure_from_learned_potential": {"lattice_angstrom": [[11.57, 0.0, 0.0], [0.0, 11.57, 0.0], [0.0, 0.0, 11.57]], "sites_fractional": [["O", 0.0981, 0.5604, 0.6791], ["O", 0.942, 0.8226, 0.2403], ["O", 0.5153, 0.8569, 0.0368], ["O", 0.6982, 0.8906, 0.6271], ["O", 0.5963, 0.1871, 0.5817], ["O", 0.6837, 0.8238, 0.394], ["Nb", 0.0547, 0.5049, 0.8243], ["Nb", 0.8637, 0.8037, 0.0731], ["Nb", 0.7639, 0.766, 0.519], ["O", 0.1483, 0.829, 0.3462], ["Nb", 0.942, 0.3008, 0.0516], ["O", 0.9416, 0.975, 0.0451], ["O", 0.8856, 0.4506, 0.5949], ["Nb", 0.0171, 0.9805, 0.6726], ["Nb", 0.0649, 0.0557, 0.0906], ["O", 0.5934, 0.2935, 0.9042], ["Al", 0.4372, 0.7164, 0.782], ["O", 0.6353, 0.1037, 0.9975], ["O", 0.1646, 0.5748, 0.9431], ["O", 0.4091, 0.3372, 0.5698], ["Al", 0.7066, 0.1916, 0.8894], ["Al", 0.8697, 0.7415, 0.8027], ["Al", 0.7811, 0.5208, 0.0906], ["O", 0.4755, 0.7492, 0.6388], ["O", 0.3587, 0.0646, 0.607], ["O", 0.0725, 0.2047, 0.0148], ["Al", 0.7683, 0.5414, 0.629], ["O", 0.2454, 0.7713, 0.5745], ["O", 0.3623, 0.2526, 0.9888], ["O", 0.1423, 0.6218, 0.2019], ["Al", 0.5093, 0.2062, 0.0095], ["O", 0.2652, 0.0376, 0.3907], ["O", 0.3686, 0.801, 0.8859], ["O", 0.7365, 0.9121, 0.1627], ["Nb", 0.3824, 0.071, 0.2766], ["O", 0.0877, 0.4511, 0.4121], ["Al", 0.3559, 0.3073, 0.1304], ["O", 0.0683, 0.032, 0.2524], ["O", 0.1917, 0.9773, 0.0326], ["Al", 0.3181, 0.2939, 0.8485], ["O", 0.8308, 0.2444, 0.9527], ["O", 0.301, 0.1929, 0.2156], ["O", 0.3121, 0.6274, 0.7624], ["Nb", 0.5908, 0.4752, 0.855], ["Nb", 0.7201, 0.048, 0.6154], ["Al", 0.0687, 0.2355, 0.77], ["Al", 0.2986, 0.0802, 0.7568], ["O", 0.7938, 0.6837, 0.6858], ["O", 0.9642, 0.8473, 0.739], ["O", 0.716, 0.1088, 0.7653], ["Nb", 0.2589, 0.9467, 0.5256], ["O", 0.0076, 0.7469, 0.0293], ["Al", 0.6241, 0.3394, 0.2428], ["Nb", 0.9914, 0.3653, 0.5104], ["O", 0.4225, 0.444, 0.8866], ["O", 0.6755, 0.0515, 0.4492], ["O", 0.7409, 0.6104, 0.4946], ["O", 0.8782, 0.0469, 0.5904], ["O", 0.0668, 0.3714, 0.1895], ["O", 0.696, 0.5083, 0.9651], ["O", 0.9983, 0.3543, 0.8404], ["O", 0.9168, 0.4603, 0.0475], ["Nb", 0.4087, 0.7096, 0.4984], ["Al", 0.2972, 0.5247, 0.8718], ["O", 0.5126, 0.2916, 0.1455], ["O", 0.8047, 0.8074, 0.9229], ["O", 0.3147, 0.568, 0.535], ["O", 0.5112, 0.5878, 0.4557], ["O", 0.9087, 0.8187, 0.4754], ["O", 0.7979, 0.6684, 0.1213], ["O", 0.5445, 0.6289, 0.8369], ["Al", 0.8478, 0.1759, 0.3112], ["Nb", 0.4261, 0.4413, 0.4523], ["O", 0.3075, 0.413, 0.3531], ["O", 0.7213, 0.4348, 0.1936], ["O", 0.1886, 0.9775, 0.6949], ["O", 0.3424, 0.911, 0.2055], ["O", 0.0848, 0.9658, 0.5098], ["O", 0.4611, 0.1489, 0.3907], ["O", 0.4444, 0.0657, 0.0903], ["Nb", 0.169, 0.4641, 0.254], ["O", 0.2177, 0.4087, 0.819], ["O", 0.2847, 0.4373, 0.1387], ["Al", 0.7033, 0.9583, 0.3251], ["O", 0.36, 0.0148, 0.8798], ["Nb", 0.5975, 0.9744, 0.0973], ["O", 0.9392, 0.6099, 0.8458], ["O", 0.9032, 0.204, 0.1743], ["O", 0.2543, 0.761, 0.0754], ["O", 0.0677, 0.2809, 0.6223], ["O", 0.3528, 0.6787, 0.323], ["Nb", 0.2597, 0.7756, 0.2454], ["Al", 0.2235, 0.6327, 0.6379], ["Nb", 0.3494, 0.9125, 0.9988], ["Al", 0.1323, 0.6722, 0.055], ["O", 0.8532, 0.0213, 0.3313], ["Al", 0.6028, 0.1901, 0.4251], ["O", 0.5634, 0.9989, 0.2583], ["O", 0.4097, 0.2054, 0.7622], ["O", 0.6994, 0.2166, 0.3044], ["O", 0.3899, 0.8688, 0.4504], ["O", 0.9988, 0.0992, 0.7751], ["O", 0.5537, 0.3552, 0.3821], ["Al", 0.4487, 0.1977, 0.6181], ["O", 0.9139, 0.2586, 0.4198], ["Nb", 0.9925, 0.9152, 0.3508], ["O", 0.6689, 0.4634, 0.7131], ["O", 0.2053, 0.1895, 0.8084]]}, "structure_after_r2scan": {"lattice_angstrom": [[11.297, -0.113, 0.303], [-0.113, 11.429, -0.143], [0.303, -0.143, 11.576]], "sites_fractional": [["O", 0.094, 0.5636, 0.6986], ["O", 0.9456, 0.8149, 0.2405], ["O", 0.5155, 0.855, 0.0293], ["O", 0.6854, 0.897, 0.6327], ["O", 0.6002, 0.2028, 0.5806], ["O", 0.6626, 0.8163, 0.4006], ["Nb", 0.0206, 0.5115, 0.8412], ["Nb", 0.8635, 0.8018, 0.0788], ["Nb", 0.7439, 0.7624, 0.5239], ["O", 0.1471, 0.8224, 0.3574], ["Nb", 0.9389, 0.3077, 0.0703], ["O", 0.9495, 0.9754, 0.0532], ["O", 0.8945, 0.4546, 0.5907], ["Nb", 0.0096, 0.9928, 0.6782], ["Nb", 0.066, 0.0679, 0.1013], ["O", 0.5944, 0.2917, 0.9111], ["Al", 0.4384, 0.7087, 0.7725], ["O", 0.6479, 0.1039, 0.0026], ["O", 0.1595, 0.5752, 0.9359], ["O", 0.4037, 0.3413, 0.5565], ["Al", 0.7153, 0.1967, 0.893], ["Al", 0.8445, 0.7541, 0.8061], ["Al", 0.794, 0.518, 0.0733], ["O", 0.4863, 0.7367, 0.6271], ["O", 0.3639, 0.0653, 0.6056], ["O", 0.0726, 0.2232, 0.0216], ["Al", 0.771, 0.5416, 0.6332], ["O", 0.2487, 0.7668, 0.5746], ["O", 0.3662, 0.2543, 0.0071], ["O", 0.136, 0.6293, 0.197], ["Al", 0.5115, 0.2034, 0.02], ["O", 0.2644, 0.0374, 0.3985], ["O", 0.3628, 0.8004, 0.8723], ["O", 0.7344, 0.9042, 0.1717], ["Nb", 0.3824, 0.0736, 0.2788], ["O", 0.1111, 0.4509, 0.4161], ["Al", 0.3584, 0.3175, 0.1544], ["O", 0.0728, 0.0256, 0.2587], ["O", 0.1995, 0.9912, 0.0364], ["Al", 0.3198, 0.2865, 0.8678], ["O", 0.8364, 0.2485, 0.9655], ["O", 0.2948, 0.1892, 0.2201], ["O", 0.317, 0.6119, 0.7476], ["Nb", 0.5846, 0.4707, 0.86], ["Nb", 0.7137, 0.0547, 0.6157], ["Al", 0.0921, 0.2593, 0.7721], ["Al", 0.3035, 0.0775, 0.7585], ["O", 0.7728, 0.6913, 0.6882], ["O", 0.9429, 0.8637, 0.749], ["O", 0.7164, 0.117, 0.7656], ["Nb", 0.2573, 0.9445, 0.5297], ["O", 0.0079, 0.7472, 0.0183], ["Al", 0.6485, 0.3311, 0.2374], ["Nb", 0.0074, 0.3624, 0.5148], ["O", 0.4082, 0.4337, 0.8773], ["O", 0.6644, 0.0488, 0.452], ["O", 0.7353, 0.602, 0.5002], ["O", 0.8753, 0.051, 0.5867], ["O", 0.0361, 0.3954, 0.2032], ["O", 0.6819, 0.5084, 0.9763], ["O", 0.9739, 0.3616, 0.8095], ["O", 0.9379, 0.4726, 0.0162], ["Nb", 0.4132, 0.7104, 0.4875], ["Al", 0.2807, 0.5115, 0.8538], ["O", 0.5227, 0.2948, 0.1537], ["O", 0.7875, 0.8159, 0.939], ["O", 0.3131, 0.5627, 0.5195], ["O", 0.5148, 0.5882, 0.4302], ["O", 0.8944, 0.8146, 0.4773], ["O", 0.7991, 0.6608, 0.1267], ["O", 0.5393, 0.6241, 0.8381], ["Al", 0.8607, 0.1646, 0.3209], ["Nb", 0.4298, 0.44, 0.4347], ["O", 0.3344, 0.4046, 0.3104], ["O", 0.7702, 0.3979, 0.165], ["O", 0.1864, 0.9761, 0.6974], ["O", 0.3424, 0.9125, 0.2104], ["O", 0.0815, 0.9633, 0.5168], ["O", 0.4616, 0.1611, 0.3887], ["O", 0.4508, 0.0637, 0.0916], ["Nb", 0.1633, 0.4732, 0.2498], ["O", 0.1983, 0.3848, 0.8228], ["O", 0.2614, 0.4307, 0.1218], ["Al", 0.6932, 0.9503, 0.3298], ["O", 0.3771, 0.0169, 0.8739], ["Nb", 0.6045, 0.9702, 0.0939], ["O", 0.9004, 0.6155, 0.8415], ["O", 0.9238, 0.1856, 0.1833], ["O", 0.2551, 0.7675, 0.0717], ["O", 0.0945, 0.2847, 0.6166], ["O", 0.349, 0.6736, 0.3132], ["Nb", 0.2582, 0.7744, 0.2439], ["Al", 0.2208, 0.6254, 0.6336], ["Nb", 0.3524, 0.9139, 0.991], ["Al", 0.1332, 0.6754, 0.0487], ["O", 0.8509, 0.0105, 0.3393], ["Al", 0.607, 0.1934, 0.4254], ["O", 0.5615, 0.9999, 0.256], ["O", 0.4103, 0.212, 0.7605], ["O", 0.7135, 0.2107, 0.3055], ["O", 0.3962, 0.8695, 0.4468], ["O", 0.9999, 0.1227, 0.7688], ["O", 0.5747, 0.3634, 0.3767], ["Al", 0.4466, 0.2082, 0.6148], ["O", 0.9289, 0.2514, 0.4259], ["Nb", 0.9906, 0.9073, 0.357], ["O", 0.6746, 0.4552, 0.7218], ["O", 0.2058, 0.176, 0.8277]]}, "run_times": ["r²SCAN and HSE06 on the channel's crystal in our DFT code (8 atoms): 8 s on 16 vCPUs (Intel Xeon).", "melt and quench of the insulator on the channel with PET-MAD, 10 runs (282 atoms): 1,141 to 1,993 s each on 16 vCPUs (AMD EPYC).", "r²SCAN relaxation of the stack in our DFT code, 10 runs (378 atoms): 244 to 596 s each on 16 vCPUs (AMD EPYC, Intel Xeon).", "melt, quench and vibrations of the glass with PET-MAD, on its energy's gradient, 6 runs (108 atoms): 4,153 to 4,322 s each on 4 vCPUs (AMD EPYC).", "r²SCAN relaxation of the glass in our DFT code, 6 runs (108 atoms): 162 to 330 s each on 16 vCPUs (AMD EPYC, Intel Xeon).", "levels of the glass in our DFT code, once with HSE06 and twice with dielectric-dependent PBE0, 6 runs (108 atoms): 221 to 320 s each on 16 vCPUs (AMD EPYC, Intel Xeon)."]}